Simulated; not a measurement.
{"formula": "Fe2B3", "space_group": "P6_3/mmc", "property": "optical response and colour of a metal", "method": {"name": "r²SCAN", "program": "dft", "known_error": "In our tests on 21 metals, its reflectance near 633 nm missed the measured one by 4 percentage points in the median, but by 19 to 28 in copper, TiN and AuAl₂, and in an earlier test by 38 in VN."}, "notes": ["The spectrum is that of independent particles, without local fields or spin–orbit coupling. The free electrons' damping isn't calculated, but taken as 0.1 eV. The transitions between bands are smeared by 0.1 eV, and their lifetimes, which would smooth peaks and dips, are left out.", "A reflectance is a flat surface's at normal incidence, and the colour is that of its mirror reflection in daylight. They and ε are means over polarisations. The film is free-standing and has that mean ε, and the sunlight is AM1.5G. The sphere is far smaller than the wavelength, and a value for a range is a mean over photon energy. The dip is the lowest clear local minimum from 390 to 750 nm, and its place is only rough.", "These are the figures of the magnetic order that is given, and can change much with that order. The plasma energy and colour can be far off if the moments are false. Its magnetic order, with its orbitals, has less symmetry than the structure, and so adds to any difference between polarisations. Domains, or warmth, would average that part out.", "The lowest plasmon is taken as the first energy at which ε₁ rises through zero with an ε₂ under 2, or under 5 if that zero is sharp. The strongest peak of energy loss can lie far higher. Over 8 eV ε₁ often grazes zero, so the plasmon can be many eV wide, and another zero could have counted. Its energy hasn't been tested against measurement.", "The remaining notes are on the crystal's structure and ground state.", "r²SCAN puts the magnetic metals Cr, Fe and Co too low in energy beside many of their compounds, so one that has been made can seem unstable, most of all where that element is among its competing phases."], "caution": "The crystal's structure or ground state is in some doubt; see the notes after the results.", "structure": {"cell": {"a": 2.75, "c": 11.824}, "sites": [["Fe", "4f", "1/3", "2/3", 0.6409], ["B", "2c", "1/3", "2/3", 0.25], ["B", "4f", "1/3", "2/3", 0.033]], "relaxed_in": "r²SCAN", "starting_structure": "a calculated one from the Alexandria database"}, "values": {"unscreened_plasma_energy_of_free_electrons_eV": 3.23, "polarisation_of_plasmon_and_onset": "across c", "lowest_plasmon_eV": 11.47, "interband_onset_eV": null, "reflectance_percent": {"450 nm": 45, "550 nm": 49, "633 nm": 51, "650 nm": 49}, "permittivity_at_633_nm": {"ε1": 16, "ε2": 23}, "dip_in_reflectance": {"wavelength_nm": 430, "reflectance_percent": 43}, "interband_ε2": {"0.5 eV": 39, "0.75 eV": 23, "1 eV": 15, "1.25 eV": 17, "1.5 eV": 16, "2 eV": 23, "3 eV": 17, "5 eV": 8.3}, "colour_CIELAB": {"L*": 76, "a*": 2, "b*": 5, "C*": 6}, "sunlight_absorbed_by_an_opaque_piece_percent": 52, "daylight_through_a_10_nm_film_percent": 24, "width_of_hyperbolic_range_eV": null, "absorption_of_a_small_sphere_in_water_um2_per_um3": {"400 to 700 nm": 10, "700 to 1350 nm": 4.8}, "mean_interband_ε2_from_800_to_2500_nm": 21}, "ground_state": {"method": "r²SCAN", "program": "dft", "energy_above_hull_meV_per_atom": 170, "magnetic_order": "antiferromagnetic", "kind_of_order_is_decided_in_this_method": false}, "notes_on_the_results": {"notes": ["The free electrons' plasma energy is 3.23 eV (3.5 across c and 2.7 along c). The plasmon is given for light polarised across c, where the crystal conducts best. That polarisation's ε₁ first rises through zero at 0.89 eV, but with an ε₂ of 18 that is too damped to count as a plasmon. The lowest zero that is sharp, or has little loss, is the plasmon at 11.47 eV.", "Up to 8 eV, the mean ε₂ of the transitions between bands has local peaks of 40 at 0.6 eV, 23 at 2.0 eV, 21 at 3.6 eV and 11 at 5.7 eV. For light polarised across c, the ε₂ of the transitions between bands is already over 1 at 0.3 eV, the lowest energy that is looked at, so no onset is given. A clear window, in which it stays under 1 just above the plasmon, is looked for only where the plasmon lies under 5 eV.", "At 633 nm, depending on the polarisation, it reflects 53% across c and 48% along c, a contrast of 5 points.", "The absorption of a small sphere of it in water has no strong, clear peak between 0.5 and 5 eV, but rises to 47 μm² per μm³ by 5 eV. The sphere's plasmon needs ε₁ near −3.5 and a small ε₂.", "From 3.63 eV to 6.04 eV, ε₁ is negative for one polarisation and positive for another, and that is the widest of several such stretches. But to count as hyperbolic it has to be larger in size than ε₂ in both, and no such range is 0.05 eV wide. Within that stretch it comes nearest at 5.35 eV, where ε is 5.3 + 8.4i across c and −4.1 + 6.4i along c.", "The order of its spins splits polarisations that the structure makes alike, so its contrast between polarisations and any hyperbolic range may owe something to that order, and aren't given as values.", "The remaining notes are on the crystal's structure and ground state.", "The magnetic order is undecided, since the lowest states are too close to rank with confidence. DFT often gives a metal weak moments that the real one lacks, so this one's may not be real.", "In its magnetic order, a distortion strains the crystal by up to 0.3%, which is averaged out in the structure that is given."]}, "run_times": {"this_property": ["r²SCAN single point with independent-particle optics (20 atoms, 810 k-points, 182 bands, k·p interpolation between the k-points, spin-polarised): 2.6 min on 16 vCPUs (AMD EPYC)."]}}